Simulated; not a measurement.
{"material": "amorphous Si₀.₈Tm₀.₂O₁.₉ on In₂AsP", "family": "amorphous insulators on silicon, germanium and other cubic channels", "design": {"channel": "In2AsP", "host": "Si", "guest": "Tm", "share": 0.2, "nitrogen": 0}, "what": "one cell of amorphous Si₀.₈Tm₀.₂O₁.₉", "formula": "Tm8O76Si32", "method": "Quenched from the melt with the learned potential PET-MAD, which also gave the vibrations, and relaxed with its cell in r²SCAN (our DFT code). The gap with vibrations is from one snapshot, so its difference from the gap at rest is noisy. A gap is at Γ. It passes over one filled level for every 20 anions, and up to as many empty ones that are spread over fewer than ten atoms. The optical permittivity is from r²SCAN in VASP.", "check_against_measurements": {"summary": "This method failed its check, against internal photoemission from one group on 12 channels and photoemission from seven groups on silicon. Between channels, a change in the insulator's conduction edge over the channel's valence edge was 0.68 eV off (root mean square), where 0.5 was allowed and predicting no change gives 0.70. A change of insulator was 0.69 eV off for electrons, against 0.64, and 0.87 for holes, against 0.92. Without silica, both were about twice as far off as predicting no change. Against internal photoemission, the conduction edges of insulators other than silica lay 0.5 eV too low on silicon, on average, and 0.5 eV too high on germanium. Barriers for holes were 0.7 eV too high on average, and Al₂O₃'s and HfO₂'s on silicon 0.9 to 2.3 eV too high. Nine of the alloy channels weren't compared, SiGe among them. The channel's gap, which the barrier for electrons subtracts, is unchecked, as are the density, the permittivity and the bonds.", "properties": {}}, "known_limit": "Where our DFT code holds a lanthanide's 4f shell in the core, it uses pslibrary's PAW files with an added f projector. That projector was set by agreement with VASP, so a repeat in VASP isn't wholly independent.", "caveats": ["The learned potential treated Tm as Lu. DFT has Tm with its 4f shell in the core, so the edges leave out any 4f levels.", "By our own rule, a cell is partly crystallised if its cations' strongest Bragg peak is over half a perfect crystal's. Glassy ones have 0.15 to 0.4 of it, and some lie between.", "The hybrid's gaps of these glasses can miss those of real films by about 2 eV either way. Silica's is 9.9 eV against a measured 8.9 (Afanas'ev and Stesmans, 2000)."], "quench_ps": 13.8, "partly_crystallised": false, "density_g_cm3": 3.237, "optical_permittivity_zz": 2.327, "gap_ev": {"r2scan": 5.272, "hse06": 6.325, "dielectric_dependent_pbe0": 8.869, "dielectric_dependent_pbe0_with_vibrations": 8.574}, "cations": {"Si": {"anions_around": 4.031, "median_bond_angstrom": 1.629}, "Tm": {"anions_around": 6.25, "median_bond_angstrom": 2.271}}, "largest_force_left_ev_angstrom": 0.028, "structure_from_learned_potential": {"lattice_angstrom": [[12.138, 0.0, 0.0], [0.0, 12.138, 0.0], [0.0, 0.0, 12.138]], "sites_fractional": [["O", 0.7772, 0.1627, 0.8834], ["Tm", 0.8529, 0.6763, 0.6816], ["O", 0.7138, 0.1953, 0.289], ["Si", 0.9306, 0.3788, 0.6695], ["Si", 0.0822, 0.8007, 0.2435], ["O", 0.5979, 0.3869, 0.3062], ["O", 0.4694, 0.2297, 0.5776], ["Si", 0.7044, 0.4406, 0.2405], ["Si", 0.1691, 0.7321, 0.0281], ["O", 0.353, 0.0075, 0.9151], ["O", 0.6644, 0.4685, 0.8051], ["O", 0.8707, 0.1441, 0.4181], ["O", 0.0689, 0.053, 0.3886], ["O", 0.4845, 0.3735, 0.1091], ["Si", 0.2986, 0.8872, 0.8906], ["O", 0.9708, 0.7337, 0.5646], ["O", 0.7739, 0.808, 0.3252], ["Si", 0.0333, 0.0043, 0.6841], ["O", 0.8961, 0.6416, 0.2425], ["O", 0.18, 0.8927, 0.8296], ["O", 0.6412, 0.2659, 0.7139], ["Tm", 0.414, 0.4228, 0.6104], ["O", 0.7078, 0.8399, 0.5291], ["Si", 0.1329, 0.5079, 0.7288], ["O", 0.0824, 0.2714, 0.1581], ["O", 0.9166, 0.2758, 0.7558], ["Si", 0.7705, 0.2226, 0.1733], ["Si", 0.2605, 0.9974, 0.5636], ["O", 0.1623, 0.4549, 0.8492], ["Si", 0.7684, 0.895, 0.4261], ["O", 0.0647, 0.0709, 0.066], ["Si", 0.8451, 0.7652, 0.2215], ["Si", 0.1969, 0.487, 0.9734], ["O", 0.975, 0.0763, 0.5884], ["O", 0.2623, 0.5759, 0.42], ["Si", 0.8751, 0.2646, 0.8815], ["O", 0.466, 0.3912, 0.7712], ["O", 0.9594, 0.8361, 0.2021], ["O", 0.3859, 0.8226, 0.813], ["O", 0.364, 0.9462, 0.6302], ["Tm", 0.8203, 0.9846, 0.7818], ["O", 0.4178, 0.5807, 0.5542], ["Tm", 0.1186, 0.7772, 0.6871], ["O", 0.6075, 0.2955, 0.9191], ["Si", 0.0057, 0.1849, 0.0899], ["O", 0.6755, 0.9941, 0.685], ["Si", 0.922, 0.5347, 0.3133], ["Si", 0.1824, 0.9999, 0.341], ["O", 0.968, 0.2375, 0.9709], ["O", 0.1567, 0.6728, 0.544], ["O", 0.0509, 0.7729, 0.9769], ["O", 0.3117, 0.7415, 0.6308], ["Si", 0.3756, 0.3159, 0.0557], ["Si", 0.3665, 0.1369, 0.2128], ["O", 0.7026, 0.0075, 0.3945], ["O", 0.5351, 0.8153, 0.6567], ["O", 0.622, 0.5268, 0.1761], ["O", 0.0583, 0.4172, 0.6635], ["O", 0.0714, 0.7476, 0.3637], ["Si", 0.9557, 0.0512, 0.4582], ["O", 0.6908, 0.1745, 0.0797], ["O", 0.815, 0.6154, 0.8756], ["O", 0.0113, 0.0661, 0.7989], ["O", 0.1447, 0.7178, 0.1594], ["O", 0.4549, 0.1597, 0.3059], ["O", 0.7933, 0.4858, 0.3344], ["O", 0.7502, 0.8106, 0.7394], ["O", 0.303, 0.4137, 0.0053], ["O", 0.2586, 0.0943, 0.2855], ["Si", 0.2988, 0.4695, 0.3513], ["Si", 0.0988, 0.4002, 0.1865], ["Si", 0.0438, 0.676, 0.4713], ["O", 0.4056, 0.4972, 0.2716], ["O", 0.8959, 0.9321, 0.4491], ["O", 0.772, 0.3574, 0.1635], ["O", 0.0692, 0.6237, 0.7496], ["O", 0.9693, 0.8883, 0.7119], ["O", 0.2586, 0.1258, 0.5479], ["Si", 0.4051, 0.8276, 0.6797], ["Si", 0.2893, 0.6185, 0.5532], ["Si", 0.6567, 0.1778, 0.9523], ["Tm", 0.0451, 0.9595, 0.9386], ["O", 0.2494, 0.9404, 0.4413], ["O", 0.5888, 0.3952, 0.5557], ["O", 0.4136, 0.0615, 0.1122], ["O", 0.8264, 0.3851, 0.9173], ["O", 0.7518, 0.6111, 0.5738], ["O", 0.2178, 0.619, 0.9773], ["O", 0.987, 0.4427, 0.2468], ["O", 0.2653, 0.8251, 0.0064], ["O", 0.3311, 0.3738, 0.44], ["O", 0.6766, 0.1985, 0.5034], ["O", 0.9822, 0.5631, 0.4285], ["Si", 0.66, 0.8666, 0.6529], ["Si", 0.5138, 0.4486, 0.2151], ["Si", 0.5967, 0.2636, 0.5873], ["Tm", 0.3671, 0.2061, 0.445], ["O", 0.8688, 0.4852, 0.7305], ["O", 0.1478, 0.9577, 0.6293], ["O", 0.5616, 0.0829, 0.9395], ["O", 0.1568, 0.9098, 0.2482], ["O", 0.8744, 0.9163, 0.9295], ["O", 0.3986, 0.2199, 0.965], ["O", 0.1062, 0.4639, 0.0689], ["Si", 0.7378, 0.1357, 0.404], ["Si", 0.7902, 0.4899, 0.8412], ["O", 0.3183, 0.2505, 0.1573], ["O", 0.8684, 0.3635, 0.5563], ["Si", 0.5876, 0.3572, 0.8015], ["Tm", 0.8711, 0.7511, 0.9703], ["Si", 0.4323, 0.0907, 0.9819], ["Tm", 0.7386, 0.4648, 0.509], ["O", 0.2465, 0.5212, 0.653], ["O", 0.7799, 0.7598, 0.1093], ["O", 0.892, 0.1724, 0.1617], ["O", 0.2005, 0.4275, 0.2684]]}, "structure_after_r2scan": {"lattice_angstrom": [[11.842, -0.073, -0.054], [-0.073, 12.5, -0.108], [-0.054, -0.108, 12.011]], "sites_fractional": [["O", 0.7693, 0.1808, 0.8958], ["Tm", 0.8666, 0.654, 0.6748], ["O", 0.712, 0.1844, 0.3025], ["Si", 0.9264, 0.3668, 0.6717], ["Si", 0.0754, 0.8171, 0.238], ["O", 0.6136, 0.3889, 0.313], ["O", 0.4563, 0.2392, 0.5825], ["Si", 0.7163, 0.4361, 0.2333], ["Si", 0.156, 0.7339, 0.022], ["O", 0.3459, 0.0063, 0.9283], ["O", 0.6655, 0.4682, 0.8171], ["O", 0.8667, 0.1302, 0.4381], ["O", 0.071, 0.0477, 0.4029], ["O", 0.4819, 0.3522, 0.1198], ["Si", 0.3057, 0.8851, 0.8953], ["O", 0.978, 0.7384, 0.5648], ["O", 0.755, 0.8149, 0.3064], ["Si", 0.0442, 0.9785, 0.6889], ["O", 0.8882, 0.6611, 0.2292], ["O", 0.1915, 0.89, 0.8232], ["O", 0.6335, 0.2681, 0.7237], ["Tm", 0.4145, 0.4286, 0.6096], ["O", 0.7205, 0.8283, 0.5308], ["Si", 0.1317, 0.5007, 0.7186], ["O", 0.0618, 0.2764, 0.1752], ["O", 0.9094, 0.2694, 0.7639], ["Si", 0.7669, 0.2115, 0.1851], ["Si", 0.2681, 0.9839, 0.5628], ["O", 0.1737, 0.4588, 0.8393], ["Si", 0.7615, 0.8874, 0.42], ["O", 0.0725, 0.0789, 0.0674], ["Si", 0.8352, 0.7792, 0.2019], ["Si", 0.2008, 0.4879, 0.968], ["O", 0.9605, 0.0394, 0.6015], ["O", 0.2646, 0.5762, 0.414], ["Si", 0.8734, 0.276, 0.8949], ["O", 0.4608, 0.3982, 0.7752], ["O", 0.9508, 0.8536, 0.1984], ["O", 0.4041, 0.8294, 0.8235], ["O", 0.3721, 0.9304, 0.6284], ["Tm", 0.8379, 0.048, 0.7808], ["O", 0.4249, 0.581, 0.5496], ["Tm", 0.1287, 0.7656, 0.6955], ["O", 0.5987, 0.3048, 0.9304], ["Si", 0.0029, 0.1825, 0.0975], ["O", 0.7074, 0.9719, 0.6974], ["Si", 0.9257, 0.5589, 0.2963], ["Si", 0.1837, 0.0035, 0.341], ["O", 0.9678, 0.237, 0.9782], ["O", 0.1708, 0.6891, 0.5336], ["O", 0.0412, 0.7789, 0.9621], ["O", 0.3238, 0.7294, 0.6483], ["Si", 0.3663, 0.3174, 0.0532], ["Si", 0.3541, 0.1581, 0.215], ["O", 0.6918, 0.9995, 0.4083], ["O", 0.5492, 0.8109, 0.6635], ["O", 0.6255, 0.5056, 0.1625], ["O", 0.0586, 0.4018, 0.6624], ["O", 0.072, 0.7725, 0.3621], ["Si", 0.9517, 0.0347, 0.465], ["O", 0.6745, 0.1787, 0.0917], ["O", 0.8293, 0.6123, 0.8755], ["O", 0.0379, 0.0616, 0.7927], ["O", 0.1309, 0.7294, 0.1547], ["O", 0.4404, 0.1964, 0.3095], ["O", 0.8019, 0.4984, 0.321], ["O", 0.7574, 0.7758, 0.7458], ["O", 0.3155, 0.4257, 0.0031], ["O", 0.2511, 0.1069, 0.2928], ["Si", 0.2976, 0.4675, 0.3514], ["Si", 0.0943, 0.4022, 0.1799], ["Si", 0.0516, 0.694, 0.4639], ["O", 0.4133, 0.4865, 0.278], ["O", 0.8944, 0.9218, 0.4309], ["O", 0.7849, 0.3415, 0.1752], ["O", 0.0607, 0.6096, 0.7323], ["O", 0.9877, 0.8704, 0.7369], ["O", 0.2603, 0.1094, 0.5662], ["Si", 0.4171, 0.8214, 0.6875], ["Si", 0.2949, 0.6202, 0.548], ["Si", 0.6449, 0.1895, 0.9626], ["Tm", 0.0534, 0.9624, 0.9378], ["O", 0.2647, 0.9451, 0.4312], ["O", 0.5911, 0.3897, 0.5598], ["O", 0.4097, 0.0817, 0.1197], ["O", 0.835, 0.3948, 0.9301], ["O", 0.7692, 0.5891, 0.557], ["O", 0.2022, 0.6179, 0.98], ["O", 0.9889, 0.4712, 0.2241], ["O", 0.2621, 0.8194, 0.0046], ["O", 0.3187, 0.3767, 0.4454], ["O", 0.6663, 0.1871, 0.5171], ["O", 0.9938, 0.5842, 0.4108], ["Si", 0.6824, 0.8488, 0.6616], ["Si", 0.5189, 0.4338, 0.2188], ["Si", 0.589, 0.2638, 0.5944], ["Tm", 0.3425, 0.2093, 0.4532], ["O", 0.8685, 0.4715, 0.7331], ["O", 0.1497, 0.9337, 0.6147], ["O", 0.5519, 0.095, 0.9387], ["O", 0.1557, 0.9226, 0.2395], ["O", 0.8746, 0.9524, 0.9152], ["O", 0.382, 0.2216, 0.9607], ["O", 0.1087, 0.4416, 0.053], ["Si", 0.7308, 0.1241, 0.4182], ["Si", 0.7958, 0.4913, 0.8482], ["O", 0.2939, 0.2568, 0.149], ["O", 0.8635, 0.347, 0.557], ["Si", 0.5828, 0.3624, 0.8102], ["Tm", 0.8451, 0.7814, 0.9242], ["Si", 0.4218, 0.0993, 0.9858], ["Tm", 0.74, 0.4481, 0.4902], ["O", 0.2426, 0.5222, 0.6392], ["O", 0.7777, 0.7772, 0.0825], ["O", 0.8847, 0.1539, 0.1619], ["O", 0.1997, 0.4297, 0.2623]]}, "run_times": ["r²SCAN and HSE06 on the channel's crystal in our DFT code (8 atoms): 118 s on 16 vCPUs (AMD EPYC).", "melt, quench and vibrations of the glass with PET-MAD, 6 runs (116 atoms): 1,670 to 2,416 s each on 4 vCPUs (AMD EPYC, Intel Xeon).", "r²SCAN relaxation of the glass in our DFT code, 6 runs (116 atoms): 146 to 759 s each on 16 vCPUs (AMD EPYC, Intel Xeon).", "levels of the glass in our DFT code, once with HSE06 and twice with dielectric-dependent PBE0, 6 runs (116 atoms): 254 to 1,258 s each on 16 vCPUs (AMD EPYC, Intel Xeon).", "melt and quench of the insulator on the channel with PET-MAD, 10 runs (274 atoms): 614 to 1,724 s each on 16 vCPUs (AMD EPYC, Intel Xeon).", "r²SCAN relaxation of the stack in our DFT code, 10 runs (274 atoms): 317 to 895 s each on 16 vCPUs (AMD EPYC, Intel Xeon)."]}